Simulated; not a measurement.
{"formula": "LaCe2Rh2Pd2Si4", "space_group": "Immm", "property": "plasma frequency and Fermi velocity", "method": {"name": "r²SCAN", "program": "The DFT code and BoltzTraP2 26.3.1", "known_error": "In our tests on 28 metals, its plasma frequencies missed the measured ones by 13% in the median and were mostly too high, most of all in the magnets Fe and FeSn, at 1.7 and 2.6 times the measured."}, "notes": ["BoltzTraP2 interpolated the bands from 8121 irreducible k-points. The sums over the Fermi surface are at 300 K, without spin–orbit coupling. The plasma frequency is Drude's, unscreened. All electrons are taken to have one mean free path λ, which isn't calculated. Correlations that make electrons heavier are left out.", "These are the figures of the magnetic order that is given, and can change much with that order.", "Where Ce's 4f states lie at the Fermi level, their correlation can make the real velocity and plasma frequency far lower.", "The remaining notes are on the crystal's structure and ground state.", "r²SCAN leaves the 4f electron of trivalent Ce at the Fermi level, which can make an insulator a metal. A partly filled 4f shell has several states in r²SCAN, and a calculation can end in one that is up to 0.1 eV per atom above the lowest.", "r²SCAN can give a metal moments that are too large, or that the real one lacks, and can choose the wrong order."], "caution": "The crystal's structure or ground state is in some doubt; see the notes after the results.", "structure": {"cell": {"a": 4.119, "b": 4.223, "c": 24.693}, "sites": [["La", "2a", 0, 0, 0], ["Ce", "4j", 0.5, 0, 0.3531], ["Rh", "4i", 0, 0, 0.2496], ["Pd", "4j", 0.5, 0, 0.101], ["Si", "4i", 0, 0, 0.4509], ["Si", "4j", 0.5, 0, 0.2002]], "relaxed_in": "r²SCAN", "starting_structure": "a calculated one from the Open Quantum Materials Database"}, "values": {"plasma_frequency_eV": 2.05, "rms_fermi_velocity_1e5_m_per_s": 2.19, "resistivity_times_mean_free_path_1e-16_ohm_m2": 29.5, "lowest_plasma_frequency_eV": 1.94, "highest_plasma_frequency_eV": 2.2, "resistivity_times_mean_free_path_along_best_axis_1e-16_ohm_m2": 25.1, "resistivity_times_mean_free_path_along_worst_axis_1e-16_ohm_m2": 32.4}, "ground_state": {"method": "r²SCAN", "program": "dft", "energy_above_hull_meV_per_atom": 2, "magnetic_order": "antiferromagnetic", "kind_of_order_is_decided_in_this_method": false}, "notes_on_the_results": {"notes": ["The plasma frequency is 2.20 eV along a, 2.00 along c and 1.94 along b, with a root mean square of 2.05. On their own k-mesh, these sums have 0.65 states per eV and atom at the Fermi level.", "The resistivity times λ is 25.1 × 10⁻¹⁶ Ω m² along a, 32.2 along b and 32.4 along c, with a harmonic mean of 29.5.", "The remaining notes are on the crystal's structure and ground state.", "The magnetic order is undecided, since the lowest states are too close to rank with confidence."]}, "run_times": {"this_property": ["r²SCAN single point with band energies, 45 runs (22 atoms, 196 k-points, spin-polarised): from 48 s (bands at 138 k-points) to 5.5 min (bands at 338 k-points) on 16 vCPUs, summing to 1.9 h.", "BoltzTraP2, band interpolation and Boltzmann transport, 5 runs (22 atoms): from 4 s (24 bands, 59 irreducible k-points) to 44 s (26 bands, 2,960 irreducible k-points) on 4 vCPUs, summing to 65 s.", "BoltzTraP2, band interpolation and Boltzmann transport (22 atoms, 26 bands, 8,121 irreducible k-points): 2.5 min on 32 vCPUs (AMD EPYC).", "Together these used 31 vCPU-hours."]}}